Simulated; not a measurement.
{"material": "amorphous P₀.₈Si₀.₂O₂.₄ on GaN", "family": "amorphous insulators on GaN and silicon carbide", "design": {"channel": "GaN", "host": "P", "guest": "Si", "share": 0.2, "nitrogen": 0}, "what": "one cell of amorphous P₀.₈Si₀.₂O₂.₄", "formula": "O84P28Si7", "method": "Quenched from the melt with the learned potential PET-MAD, which also gave the vibrations, and relaxed with its cell in r²SCAN (our DFT code). The gap with vibrations is from one snapshot, so its difference from the gap at rest is noisy. A gap is at Γ. It passes over one filled level for every 20 anions, and up to as many empty ones that are spread over fewer than ten atoms. The optical permittivity is from r²SCAN in VASP.", "check_against_measurements": {"summary": "Barriers for holes were compared with 18 photoemission values from three groups, mostly of simple oxides on GaN. A change of insulator within one group's values was 0.63 eV off, against 1.03 eV for predicting no change, but among the metal oxides alone it was hardly better than predicting no change. Barriers for electrons failed the same check (1.6 eV off, no better than no change), and oxynitrides, the interface's own dipole and the other properties are unchecked.", "properties": {"barrier for holes": {"bar": "missed, with an error in a change of 0.63 eV, where 0.5 was allowed and predicting no change gives 1.03", "least_change_taken_as_resolved": "0.65 eV"}}, "failed": {"barrier for electrons": "an error in a change of 1.63 eV, against a bar of 0.50 and 1.60 for predicting no change"}}, "known_limit": "Against 12 measured cases on GaN and SiC, ten of this method's conduction edges were within about 0.8 eV, as often high as low. MgO's was about 3 eV too low, and that of an oxide of Al and Ti 1.5 eV too high. So a change in the barrier for electrons between insulators was no better than predicting none.", "caveats": ["By our own rule, a cell is partly crystallised if its cations' strongest Bragg peak is over half a perfect crystal's. Glassy ones have 0.15 to 0.4 of it, and some lie between.", "The hybrid's gaps of these glasses can miss those of real films by about 2 eV either way. Silica's is 9.9 eV against a measured 8.9 (Afanas'ev and Stesmans, 2000), and MgO's barriers on GaN are 2.3 eV for holes and 0.1 for electrons, against a measured 1.2 and 2.8 (Supardan and colleagues, 2019)."], "quench_ps": 13.8, "partly_crystallised": false, "density_g_cm3": 1.86, "optical_permittivity_zz": 1.943, "gap_ev": {"r2scan": 5.424, "hse06": 6.543, "dielectric_dependent_pbe0": 10.165, "dielectric_dependent_pbe0_with_vibrations": 9.228}, "cations": {"P": {"anions_around": 4.0, "median_bond_angstrom": 1.577}, "Si": {"anions_around": 4.429, "median_bond_angstrom": 1.653}}, "largest_force_left_ev_angstrom": 0.672, "structure_from_learned_potential": {"lattice_angstrom": [[13.939, 0.0, 0.0], [0.0, 13.939, 0.0], [0.0, 0.0, 13.939]], "sites_fractional": [["O", 0.3308, 0.6751, 0.2099], ["O", 0.1727, 0.505, 0.288], ["O", 0.2423, 0.8666, 0.6069], ["O", 0.7976, 0.0237, 0.9219], ["P", 0.5842, 0.2261, 0.6048], ["O", 0.8006, 0.0116, 0.2786], ["P", 0.2552, 0.7454, 0.2116], ["O", 0.3402, 0.0205, 0.594], ["P", 0.8947, 0.668, 0.061], ["O", 0.5539, 0.5171, 0.592], ["O", 0.9066, 0.4263, 0.9491], ["O", 0.7226, 0.9435, 0.0817], ["Si", 0.5315, 0.8648, 0.955], ["O", 0.5951, 0.977, 0.213], ["P", 0.5412, 0.1576, 0.4192], ["O", 0.1247, 0.1792, 0.4197], ["P", 0.6115, 0.4378, 0.6267], ["P", 0.633, 0.9077, 0.1464], ["P", 0.094, 0.151, 0.5213], ["P", 0.043, 0.9474, 0.2345], ["O", 0.1658, 0.0694, 0.5573], ["O", 0.8881, 0.5696, 0.3041], ["O", 0.1666, 0.7239, 0.1446], ["P", 0.8761, 0.1501, 0.529], ["O", 0.255, 0.302, 0.4933], ["P", 0.2777, 0.0986, 0.5551], ["O", 0.6694, 0.0304, 0.718], ["O", 0.3108, 0.2442, 0.1271], ["P", 0.3604, 0.887, 0.8375], ["O", 0.8541, 0.1105, 0.4211], ["O", 0.5525, 0.3324, 0.2311], ["P", 0.8028, 0.0186, 0.3819], ["O", 0.6601, 0.2179, 0.0158], ["O", 0.3221, 0.4049, 0.0426], ["O", 0.8158, 0.1325, 0.7846], ["O", 0.8105, 0.5304, 0.8338], ["Si", 0.7062, 0.1375, 0.7431], ["P", 0.5212, 0.2454, 0.2767], ["O", 0.6154, 0.9518, 0.927], ["O", 0.7399, 0.688, 0.8321], ["O", 0.7304, 0.3329, 0.8799], ["O", 0.4967, 0.0694, 0.4495], ["Si", 0.7229, 0.9471, 0.9666], ["P", 0.289, 0.3566, 0.1277], ["O", 0.0044, 0.7235, 0.2469], ["O", 0.283, 0.6817, 0.9681], ["O", 0.598, 0.1672, 0.3193], ["O", 0.1773, 0.3655, 0.1596], ["O", 0.441, 0.7812, 0.9852], ["O", 0.742, 0.6372, 0.2212], ["O", 0.2075, 0.7831, 0.3124], ["P", 0.2254, 0.2842, 0.5989], ["O", 0.1503, 0.9546, 0.2749], ["O", 0.182, 0.3295, 0.3391], ["O", 0.8816, 0.254, 0.5288], ["O", 0.6474, 0.1768, 0.8395], ["O", 0.5588, 0.8673, 0.0708], ["O", 0.9656, 0.0456, 0.848], ["O", 0.4492, 0.1795, 0.2186], ["O", 0.9975, 0.712, 0.0579], ["O", 0.5032, 0.1736, 0.6434], ["P", 0.3436, 0.7595, 0.938], ["O", 0.8275, 0.7484, 0.0982], ["O", 0.3706, 0.7742, 0.8214], ["O", 0.6901, 0.8142, 0.4427], ["O", 0.682, 0.215, 0.6591], ["P", 0.9454, 0.7802, 0.3263], ["O", 0.5631, 0.3387, 0.5998], ["O", 0.8347, 0.9541, 0.759], ["O", 0.6749, 0.8125, 0.1918], ["O", 0.8923, 0.3868, 0.7607], ["O", 0.2942, 0.8699, 0.9287], ["O", 0.7697, 0.4576, 0.2046], ["O", 0.2974, 0.1353, 0.4561], ["O", 0.7022, 0.0037, 0.4412], ["O", 0.9905, 0.8875, 0.3156], ["P", 0.6824, 0.2479, 0.919], ["P", 0.693, 0.7878, 0.8504], ["P", 0.3369, 0.1639, 0.2041], ["Si", 0.7349, 0.9365, 0.7003], ["O", 0.4737, 0.247, 0.3847], ["O", 0.3183, 0.3944, 0.234], ["P", 0.7745, 0.6064, 0.9083], ["Si", 0.2317, 0.234, 0.3942], ["O", 0.0498, 0.8749, 0.1468], ["P", 0.205, 0.4093, 0.2652], ["O", 0.2902, 0.199, 0.2989], ["P", 0.8643, 0.0394, 0.8289], ["O", 0.4567, 0.9251, 0.8755], ["O", 0.1154, 0.2388, 0.5887], ["O", 0.8438, 0.7942, 0.2789], ["P", 0.2434, 0.8934, 0.295], ["O", 0.7602, 0.8401, 0.9214], ["O", 0.2343, 0.3594, 0.6684], ["P", 0.3343, 0.906, 0.6346], ["O", 0.304, 0.9383, 0.366], ["O", 0.8712, 0.655, 0.9499], ["O", 0.0054, 0.0417, 0.2159], ["O", 0.313, 0.0679, 0.1731], ["O", 0.6994, 0.4297, 0.682], ["O", 0.6889, 0.8394, 0.7536], ["O", 0.2817, 0.1854, 0.628], ["Si", 0.7687, 0.7473, 0.2041], ["O", 0.2838, 0.8581, 0.1915], ["O", 0.6127, 0.2056, 0.4964], ["O", 0.4321, 0.87, 0.6365], ["P", 0.871, 0.4315, 0.8516], ["O", 0.9489, 0.7457, 0.4233], ["P", 0.8152, 0.5468, 0.2326], ["P", 0.7367, 0.8986, 0.4801], ["O", 0.8432, 0.9264, 0.442], ["O", 0.7432, 0.9023, 0.5919], ["O", 0.593, 0.7761, 0.8927], ["O", 0.8275, 0.0866, 0.5986], ["O", 0.3173, 0.9447, 0.7574], ["O", 0.9957, 0.1096, 0.5316], ["O", 0.8868, 0.5773, 0.1158], ["O", 0.704, 0.5811, 0.9797], ["Si", 0.0561, 0.7579, 0.1494]]}, "structure_after_r2scan": {"lattice_angstrom": [[12.712, -0.212, -0.384], [-0.212, 12.518, 0.725], [-0.384, 0.725, 13.568]], "sites_fractional": [["O", 0.3864, 0.5738, 0.2586], ["O", 0.0294, 0.4217, 0.1363], ["O", 0.277, 0.8624, 0.5541], ["O", 0.8283, 0.0526, 0.9155], ["P", 0.5738, 0.3431, 0.5746], ["O", 0.8331, 0.034, 0.2776], ["P", 0.3171, 0.6587, 0.272], ["O", 0.3526, 0.0441, 0.5906], ["P", 0.8888, 0.6309, 0.1356], ["O", 0.662, 0.5933, 0.7176], ["O", 0.9346, 0.343, 0.8411], ["O", 0.7559, 0.9672, 0.0884], ["Si", 0.5363, 0.8713, 0.9708], ["O", 0.6146, 0.0303, 0.1962], ["P", 0.5249, 0.2617, 0.3959], ["O", 0.0724, 0.1499, 0.3992], ["P", 0.667, 0.4808, 0.7057], ["P", 0.6566, 0.9398, 0.156], ["P", 0.0709, 0.1623, 0.509], ["P", 0.1291, 0.9141, 0.2931], ["O", 0.1569, 0.0868, 0.567], ["O", 0.8786, 0.5429, 0.3876], ["O", 0.1989, 0.6376, 0.2354], ["P", 0.8481, 0.1893, 0.5235], ["O", 0.2208, 0.3014, 0.3807], ["P", 0.2741, 0.1108, 0.5254], ["O", 0.6457, 0.0377, 0.7039], ["O", 0.2981, 0.2003, 0.0657], ["P", 0.3506, 0.873, 0.8326], ["O", 0.8285, 0.1502, 0.4156], ["O", 0.5377, 0.3734, 0.1442], ["P", 0.8054, 0.0365, 0.3787], ["O", 0.5508, 0.2792, 0.9326], ["O", 0.2547, 0.3575, 0.9377], ["O", 0.8135, 0.1676, 0.7572], ["O", 0.8437, 0.5032, 0.8894], ["Si", 0.6964, 0.1605, 0.6951], ["P", 0.5105, 0.2921, 0.2224], ["O", 0.6255, 0.9698, 0.9304], ["O", 0.7572, 0.6725, 0.8792], ["O", 0.7414, 0.327, 0.8912], ["O", 0.4877, 0.1693, 0.4603], ["Si", 0.747, 0.9684, 0.9696], ["P", 0.2295, 0.3029, 0.0325], ["O", 0.0466, 0.6816, 0.3442], ["O", 0.246, 0.6983, 0.03], ["O", 0.5974, 0.2415, 0.3073], ["O", 0.1082, 0.2642, 0.0524], ["O", 0.4296, 0.7954, 0.0193], ["O", 0.7255, 0.6382, 0.2956], ["O", 0.3121, 0.7015, 0.3809], ["P", 0.2239, 0.3261, 0.4897], ["O", 0.2426, 0.8904, 0.3416], ["O", 0.0965, 0.2553, 0.2405], ["O", 0.862, 0.3042, 0.5212], ["O", 0.6302, 0.2039, 0.7888], ["O", 0.5776, 0.8759, 0.0896], ["O", 0.9917, 0.0825, 0.813], ["O", 0.4513, 0.188, 0.1888], ["O", 0.0076, 0.6617, 0.1503], ["O", 0.4694, 0.3333, 0.6117], ["P", 0.3198, 0.7673, 0.9747], ["O", 0.827, 0.7319, 0.1493], ["O", 0.3475, 0.7457, 0.8596], ["O", 0.7178, 0.7859, 0.4496], ["O", 0.6552, 0.2563, 0.6111], ["P", 0.9811, 0.7618, 0.397], ["O", 0.6389, 0.4512, 0.5969], ["O", 0.8344, 0.9699, 0.7551], ["O", 0.6991, 0.8478, 0.2355], ["O", 0.7825, 0.4307, 0.7302], ["O", 0.2769, 0.8863, 0.9206], ["O", 0.7146, 0.4351, 0.3135], ["O", 0.2609, 0.1008, 0.4162], ["O", 0.6913, 0.9933, 0.4172], ["O", 0.053, 0.8716, 0.3772], ["P", 0.6211, 0.2962, 0.8529], ["P", 0.703, 0.7802, 0.8808], ["P", 0.3384, 0.1353, 0.1681], ["Si", 0.7205, 0.9382, 0.702], ["O", 0.4433, 0.322, 0.3151], ["O", 0.2275, 0.3691, 0.1291], ["P", 0.7816, 0.5682, 0.9565], ["Si", 0.1808, 0.1905, 0.325], ["O", 0.1104, 0.8326, 0.2125], ["P", 0.1031, 0.3349, 0.1456], ["O", 0.2717, 0.1756, 0.2465], ["P", 0.8782, 0.0713, 0.809], ["O", 0.4598, 0.9176, 0.8622], ["O", 0.1081, 0.2788, 0.5273], ["O", 0.8855, 0.789, 0.3206], ["P", 0.346, 0.8241, 0.3395], ["O", 0.7827, 0.8481, 0.9395], ["O", 0.2496, 0.4322, 0.515], ["P", 0.3596, 0.9082, 0.6166], ["O", 0.4387, 0.8758, 0.3804], ["O", 0.8784, 0.6152, 0.0225], ["O", 0.1172, 0.0279, 0.26], ["O", 0.3406, 0.0209, 0.1609], ["O", 0.5969, 0.4014, 0.7751], ["O", 0.6839, 0.8285, 0.7732], ["O", 0.2957, 0.23, 0.5463], ["Si", 0.779, 0.7519, 0.2598], ["O", 0.3452, 0.783, 0.2297], ["O", 0.5799, 0.3517, 0.4566], ["O", 0.4694, 0.8831, 0.6413], ["P", 0.834, 0.3924, 0.8375], ["O", 0.9627, 0.736, 0.5004], ["P", 0.7876, 0.5258, 0.3198], ["P", 0.7423, 0.8894, 0.4841], ["O", 0.8577, 0.9467, 0.4618], ["O", 0.7288, 0.8949, 0.5956], ["O", 0.5989, 0.7651, 0.9317], ["O", 0.776, 0.1196, 0.5893], ["O", 0.3046, 0.913, 0.7314], ["O", 0.9666, 0.1305, 0.5536], ["O", 0.8504, 0.5349, 0.1994], ["O", 0.6925, 0.5226, 0.0085], ["Si", 0.0914, 0.7013, 0.2345]]}, "run_times": ["r²SCAN and HSE06 on the channel's crystal in our DFT code (4 atoms): 11 s on 16 vCPUs (Intel Xeon).", "melt, quench and vibrations of the glass with PET-MAD, 6 runs (119 atoms): 2,525 to 2,698 s each on 4 vCPUs (AMD EPYC).", "r²SCAN relaxation of the glass in our DFT code, 6 runs (119 atoms): 355 to 2,141 s each on 16 vCPUs (AMD EPYC, Intel Xeon).", "levels of the glass in our DFT code, once with HSE06 and twice with dielectric-dependent PBE0, 6 runs (119 atoms): 327 to 801 s each on 16 vCPUs (AMD EPYC, Intel Xeon).", "melt and quench of the insulator on the channel with PET-MAD, 10 runs (296 atoms): 1,515 to 5,559 s each on 16 vCPUs (AMD EPYC).", "r²SCAN relaxation of the stack in our DFT code, 10 runs (386 atoms): 721 to 1,367 s each on 16 vCPUs (AMD EPYC, Intel Xeon)."]}